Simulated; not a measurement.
{"formula": "La2FeIr3P4", "space_group": "P-4m2", "property": "electric field gradients and quadrupole couplings", "method": {"name": "r²SCAN", "program": "dft", "known_error": "In our tests on 74 crystals, none a known magnet or with a U, 83 quadrupole couplings lay typically 10% from the measured ones, but small ones can be far off, and in four salts with nearly degenerate d orbitals Fe's Mössbauer splittings were mostly 1.6 to 3 times too large."}, "notes": ["Spin–orbit coupling is left out, which can move the gradients at and beside Ir. In our tests it moved some heavy elements' by next to nothing, and Bi's in Bi₂Se₃ by over half.", "The gradients are those of the magnetic state, whose order, uneven filling of the orbitals or slight distortion can give a site a gradient or an asymmetry that the structure's symmetry forbids.", "The remaining notes are on the crystal's structure and ground state.", "r²SCAN puts the magnetic metals Cr, Fe and Co too low in energy beside many of their compounds, so one that has been made can seem unstable, most of all where that element is among its competing phases.", "r²SCAN can give a metal moments that are too large, or that the real one lacks, and can choose the wrong order."], "caution": "Some of these results are doubtful; see the notes after them.", "structure": {"cell": {"a": 4.235, "c": 9.499}, "sites": [["La", "2g", 0, 0.5, 0.2582], ["Fe", "1a", 0, 0, 0], ["Ir", "1b", 0.5, 0.5, 0], ["Ir", "2g", 0, 0.5, 0.6103], ["P", "1c", 0.5, 0.5, 0.5], ["P", "1d", 0, 0, 0.5], ["P", "2g", 0, 0.5, 0.8715]], "relaxed_in": "r²SCAN", "starting_structure": "a calculated one from the Alexandria database"}, "values": {"sites": null}, "ground_state": {"method": "r²SCAN", "program": "dft", "energy_above_hull_meV_per_atom": 31, "magnetic_order": "antiferromagnetic"}, "notes_on_the_results": {"notes": ["The gradients are for atoms at rest. Vzz is the tensor's principal value of largest size, in 10²¹ V/m², and η its asymmetry. C_Q is the size of eQVzz/h, for ¹⁹¹Ir, which has spin 3/2 and Q = +816 mb (Stone, IAEA, INDC(NDS)-0833, 2021). A site's number counts its element's sites in the structure's order. None is given as a value, since a gradient at Ir didn't settle.", "The gradient at Ir1 didn't settle, since its Vzz of about +0.64 changes by 0.29 on a coarser mesh of k-points.", "The gradient at Ir2 didn't settle, since its Vzz of about +2.79 changes by 0.92 on a coarser mesh of k-points.", "Vzz at other sites: La +3.10, Fe −2.48, P1 −2.79, P2 −2.76, P3 −1.28.", "At another element's site that isn't called unsure, a coarser mesh of k-points may change the gradient by up to a quarter, or by 0.04 × 10²¹ V/m² where it is small."]}, "run_times": {"this_property": ["r²SCAN single point with electric field gradients, 2 runs (20 atoms, spin-polarised, 800 eV cutoff): 2.1 min (288 k-points) and 3.4 min (576 k-points) on 16 vCPUs (AMD EPYC)."]}}